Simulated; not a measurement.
{"property": "core-level binding energies and their shifts (XPS)", "surface": "bare W(110)", "species": "What this step leaves on the surface.", "step": "Further dissociation, on bare W(110): first Ti(NMe₂)₄ dissociates at its bond to NMe₂; and in this step the fragment gives NMe₂ to the face", "equation": "Ti(NMe₂)₃* → Ti(NMe₂)₂* + NMe₂*", "notation": "A star marks what is bound to the surface. NMe₂ is dimethylamido.", "molecules": ["Ti(NMe₂)₄, tetrakis(dimethylamido)titanium (TDMAT)"], "structure_from": "r²SCAN+rVV10 in our DFT code relaxed it, after a search with a learned potential. In that functional the step's energy is -0.11 eV, where a negative one is downhill. That doesn't show that the step occurs, and the product may have lower forms.", "series": ["Core levels after a step on several surfaces: first Ti(NMe₂)₄ dissociates at its bond to NMe₂; and in this step the fragment gives NMe₂ to the face, changing the surface", "Core levels after a step on bare W(110): first TiL₄ dissociates at its bond to L; and in this step the fragment gives L to the face, changing the ligand L", "Core levels after a step on bare W(110): Ti(NMe₂)₄ loses one NMe₂ after another, the first as it arrives from the gas, changing the number of ligands already lost"], "slab": "The slab was cut from the bulk crystal, with 4 atomic layers. The lowest 2 are held at the bulk's places. Here its cell has 64 W, Ti, 8 C, 4 N and 24 H in all, on 1.13 nm², which makes 0.88 of the added species per nm².", "definition": "A binding energy is the energy that takes one electron out of that atom's core shell, with the other electrons relaxed and the nuclei held, as in the main line of an X-ray photoelectron spectrum (XPS). It counts from the Fermi level. For a shift from a gas, the clean face's work function is added. A shift is this line less the other, so that a positive one is a higher binding energy. Its initial-state part is the change in the depth of the shell's Kohn–Sham level without a hole, and its final-state part is the rest, which is negative where the hole is better screened. Satellites, multiplets and vibrations are left out.", "method": "Plane-wave PAW DFT in VASP 6.6.1, in r²SCAN, RPBE and PBEsol, all on that one structure, with a cutoff of 450 eV, real-space projectors, Gaussian smearing of 0.15 eV, a Γ-centred 3×3 mesh, and the Coulomb kernel cut off across the vacuum. The PAW files are W_sv_GW, Ti_sv, C, N_GW and H. Each energy is the difference of two self-consistent total energies, with and without the hole (ΔSCF). The hole is spherical and has no spin, and the rest of the core is frozen. The runs have no spin. The electron goes to the Fermi level. Our own classical correction, for a charge and its mirror image with the calculated dipole, takes out the repulsion of the hole's periodic images. Charges are Bader's, from critic2, and count the hole's own. They're only a rough guide to a shift, since a hole makes its atom's basin swell, and the border between two atoms of one element moves easily. So a species' gain of Bader electrons overstates what the hole draws from the slab, most of all where its atom is bonded to the surface. A bond here is a distance within about 0.4 Å of the sum of two covalent radii.", "scale": "The calculation gives only differences, so each functional is made to match one measured line of each element, which no shift depends on: Ti 2p3/2 at 453.8 eV from the Fermi level in titanium (as given by the X-Ray Data Booklet); N 1s at 405.52 eV in NH3 gas (as given by Jana and Herbert, 2023); C 1s at 290.84 eV in CH4 gas (as given by Wang and Chong, 2025); W 4f7/2 at 31.4 eV from the Fermi level in tungsten (as given by the X-Ray Data Booklet).", "known_errors": "Our lab check was on faces of metals, clean and with atoms or small molecules. r²SCAN missed 19 measured shifts of the substrate's own top atoms by 0.07 eV on average, or 20% of their mean size (RPBE by 0.06 eV and PBEsol by 0.06 eV), and by 0.1 at most, and had the right sign in 15 of the 15 of 0.2 eV or more. It missed 34 binding energies by 0.20 eV on average, or 0.05% (RPBE by 0.26 eV and PBEsol by 0.27 eV), and by 0.7 at most. In a change of those from one species or surface to another it missed by 0.29 eV, or 23% of the changes' mean size. That met our own marks. It had no case like this one, with such a species on this sort of substrate, so these values' errors may be larger. A transition metal's own line in a compound is less sure: r²SCAN missed 6 measured shifts of Ti, Cr, Fe and Co between gases by 0.45 eV on average, or 18% (HSE06 by 0.30 eV). The scale of Ti is set in a metallic crystal, and carries over to other materials less well. On such scales r²SCAN's binding energies of gases were off from measurements by -0.1 to +0.1 eV for Sn, -1.2 to -0.3 eV for Ti, -1.1 to -0.3 eV for Cr, +0.3 to +0.4 eV for Fe and +0.2 to +0.9 eV for Co (at most 0.3%), and no other element was tested. A distance between such a line and another element's has that error too, and shifts between like compounds should be surer. On the molecules by which we chose the PAW files, r²SCAN's shifts differed on average from those of all-electron PySCF, whose whole core relaxes, by 0.09 eV for Ti (3%; 3 molecules; 0.10 eV in the final-state part alone), 0.04 eV for N (1%; 8 molecules; 0.02 eV in the final-state part alone), 0.05 eV for C (1%; 10 molecules; 0.03 eV in the final-state part alone) and 0.07 eV for W (1%; 4 molecules; 0.03 eV in the final-state part alone). In tests on Al, Cu or Ru, a line moved by 0.02 eV on average and 0.07 at most with the holes twice as far apart, at the same coverage (6 holes, in PBEsol); by 0.01 eV on average and 0.02 at most with a finer k-mesh (6 holes, in PBEsol); by 0.04 eV on average and 0.14 at most with a cutoff of 600 eV and exact projectors (6 holes, in r²SCAN). At the top of a tall species the holes' distance moved one by 0.11 eV. No thicker slab of a metal was tested. No shift of a surface species from a free molecule was checked against measurements, and such a one also has the error of the face's vacuum level. The lines are for this coverage, and include the field of the species in the other cells. In three PBEsol tests outside metals, a quarter of the coverage moved a line by 0.14 to 0.37 eV, or 14 to 27% of the species' change to the vacuum level. A line also depends on its structure: bonds 0.02 Å shorter moved one molecule's Hf 4f by 0.22 eV.", "substrate": {"about": "Its own lines are of a hole in a supercell of 64 atoms of the bulk crystal, at the slab's calculated lattice. The scales' crystals have lattices of their own, so even a pure metal's line can differ a little from the one that sets its scale.", "binding_energy_eV": {"W 4f7/2": {"r²SCAN": 31.39, "RPBE": 31.39, "PBEsol": 31.39}}, "clean_face's_work_function_eV": {"r²SCAN": 4.92, "RPBE": 4.68, "PBEsol": 4.92}, "work_function_with_the_species_in_r²SCAN_eV": 3.29}, "lines": [{"line": "Ti 2p3/2", "atom": "Ti1", "which_is": "Ti in C4H12N2Ti, bonded to 2 N, and to 3 W of the surface", "atoms_like_it_with_itself": 1, "bond_lengths_ang": {"N": [1.94, 2.08], "surface W": [2.63, 2.76, 3.1]}, "height_over_the_clean_face's_outermost_heavy_atom_ang": 2.2, "doubt": "So cases with and without spin compare poorly.", "binding_energy_eV": {"RPBE": 454.04, "PBEsol": 454.03}, "shifts": [{"from": "free Ti(NMe2)4's Ti bonded to 4 N", "eV": {"RPBE": -1.67, "PBEsol": -1.36}, "initial-state_part_in_r²SCAN_eV": 1.35, "final-state_part_in_r²SCAN_eV": -2.96}], "in_r²SCAN": {"bader_charge_without_and_with_the_hole_e": [1.46, 1.05], "species'_gain_of_bader_electrons_with_the_hole": 1.26, "correction_for_the_hole's_images_already_included_eV": 0.0}}, {"line": "N 1s", "atom": "N2", "which_is": "N in C2H6N, bonded to 2 C, and to 2 W of the surface", "atoms_like_it_with_itself": 2, "bond_lengths_ang": {"C": [1.47, 1.47], "surface W": [2.18, 2.23]}, "height_over_the_clean_face's_outermost_heavy_atom_ang": 1.8, "binding_energy_eV": {"r²SCAN": 398.55, "RPBE": 398.62, "PBEsol": 398.78}, "shifts": [{"from": "free Ti(NMe2)4's N bonded to 2 C and Ti", "eV": {"r²SCAN": 0.64, "RPBE": 0.54, "PBEsol": 0.7}, "initial-state_part_in_r²SCAN_eV": 2.8, "final-state_part_in_r²SCAN_eV": -2.16}], "in_r²SCAN": {"bader_charge_without_and_with_the_hole_e": [-1.24, -1.2], "species'_gain_of_bader_electrons_with_the_hole": 0.61, "correction_for_the_hole's_images_already_included_eV": -0.01}}, {"line": "C 1s", "atom": "C3", "which_is": "C in C2H6N, bonded to 3 H and N", "atoms_like_it_with_itself": 4, "bond_lengths_ang": {"H": [1.1, 1.1, 1.1], "N": [1.47]}, "height_over_the_clean_face's_outermost_heavy_atom_ang": 2.7, "binding_energy_eV": {"r²SCAN": 285.38, "RPBE": 285.36, "PBEsol": 285.33}, "shifts": [{"from": "free Ti(NMe2)4's C bonded to 3 H and N (the mean of 8 such atoms, at 290.83 eV in r²SCAN, which lie from 290.77 to 290.88)", "eV": {"r²SCAN": -0.53, "RPBE": -0.71, "PBEsol": -0.56}, "initial-state_part_in_r²SCAN_eV": 1.88, "final-state_part_in_r²SCAN_eV": -2.41}], "in_r²SCAN": {"bader_charge_without_and_with_the_hole_e": [0.35, -0.75], "species'_gain_of_bader_electrons_with_the_hole": 0.56, "range_of_the_like_atoms'_initial-state_shifts_from_this_one_eV": [-0.06, 0.06], "correction_for_the_hole's_images_already_included_eV": -0.01}}, {"line": "N 1s", "atom": "N4", "which_is": "N in C4H12N2Ti, bonded to 2 C and Ti, and to W of the surface", "atoms_like_it_with_itself": 1, "bond_lengths_ang": {"C": [1.47, 1.47], "Ti": [2.08], "surface W": [2.17]}, "height_over_the_clean_face's_outermost_heavy_atom_ang": 2.3, "binding_energy_eV": {"r²SCAN": 398.45, "RPBE": 398.51, "PBEsol": 398.65}, "shifts": [{"from": "free Ti(NMe2)4's N bonded to 2 C and Ti", "eV": {"r²SCAN": 0.53, "RPBE": 0.42, "PBEsol": 0.57}, "initial-state_part_in_r²SCAN_eV": 2.58, "final-state_part_in_r²SCAN_eV": -2.05}], "in_r²SCAN": {"bader_charge_without_and_with_the_hole_e": [-1.26, -1.21], "species'_gain_of_bader_electrons_with_the_hole": 0.69, "correction_for_the_hole's_images_already_included_eV": -0.01}}, {"line": "N 1s", "atom": "N5", "which_is": "N in C4H12N2Ti, bonded to 2 C and Ti", "atoms_like_it_with_itself": 1, "bond_lengths_ang": {"C": [1.44, 1.45], "Ti": [1.94]}, "height_over_the_clean_face's_outermost_heavy_atom_ang": 3.9, "doubt": "With a hole in every cell the work function is under 2 eV, so the species probably draws too many electrons. In one such test, putting the holes twice as far apart cut those by 30%, and the line by 0.11 eV.", "binding_energy_eV": {"r²SCAN": 397.74, "RPBE": 397.76, "PBEsol": 397.93}, "shifts": [{"from": "free Ti(NMe2)4's N bonded to 2 C and Ti", "eV": {"r²SCAN": -0.18, "RPBE": -0.32, "PBEsol": -0.15}, "initial-state_part_in_r²SCAN_eV": 1.59, "final-state_part_in_r²SCAN_eV": -1.77}], "in_r²SCAN": {"bader_charge_without_and_with_the_hole_e": [-1.28, -1.19], "species'_gain_of_bader_electrons_with_the_hole": 0.8, "correction_for_the_hole's_images_already_included_eV": -0.08}}, {"line": "C 1s", "atom": "C6", "which_is": "C in C4H12N2Ti, bonded to 3 H and N", "atoms_like_it_with_itself": 4, "bond_lengths_ang": {"H": [1.09, 1.1, 1.1], "N": [1.47]}, "height_over_the_clean_face's_outermost_heavy_atom_ang": 3.2, "binding_energy_eV": {"r²SCAN": 285.48, "RPBE": 285.46, "PBEsol": 285.43}, "shifts": [{"from": "free Ti(NMe2)4's C bonded to 3 H and N (the mean of 8 such atoms, at 290.83 eV in r²SCAN, which lie from 290.77 to 290.88)", "eV": {"r²SCAN": -0.43, "RPBE": -0.6, "PBEsol": -0.46}, "initial-state_part_in_r²SCAN_eV": 1.7, "final-state_part_in_r²SCAN_eV": -2.13}], "in_r²SCAN": {"bader_charge_without_and_with_the_hole_e": [0.29, -0.81], "species'_gain_of_bader_electrons_with_the_hole": 0.62, "range_of_the_like_atoms'_initial-state_shifts_from_this_one_eV": [-0.24, 0.04], "correction_for_the_hole's_images_already_included_eV": -0.02}}, {"line": "W 4f7/2", "atom": "W7", "which_is": "surface W bonded to 10 W, and to N and Ti of the species", "atoms_like_it_with_itself": 1, "bond_lengths_ang": {"W": "2.70 to 3.22", "species N": [2.23], "species Ti": [3.1]}, "height_over_the_clean_face's_outermost_heavy_atom_ang": 0.1, "binding_energy_eV": {"r²SCAN": 31.27, "RPBE": 31.27, "PBEsol": 31.28}, "shifts": [{"from": "the substrate's own line", "eV": {"r²SCAN": -0.12, "RPBE": -0.12, "PBEsol": -0.11}, "initial-state_part_in_r²SCAN_eV": 0.03, "final-state_part_in_r²SCAN_eV": -0.15}], "in_r²SCAN": {"bader_charge_without_and_with_the_hole_e": [0.22, -0.38], "correction_for_the_hole's_images_already_included_eV": 0.0}}, {"line": "W 4f7/2", "atom": "W8", "which_is": "surface W bonded to 10 W, and to N of the species", "atoms_like_it_with_itself": 4, "bond_lengths_ang": {"W": "2.69 to 3.18", "species N": [2.22]}, "height_over_the_clean_face's_outermost_heavy_atom_ang": 0.1, "binding_energy_eV": {"r²SCAN": 31.22, "RPBE": 31.23, "PBEsol": 31.23}, "shifts": [{"from": "the substrate's own line", "eV": {"r²SCAN": -0.17, "RPBE": -0.16, "PBEsol": -0.16}, "initial-state_part_in_r²SCAN_eV": -0.03, "final-state_part_in_r²SCAN_eV": -0.14}], "in_r²SCAN": {"bader_charge_without_and_with_the_hole_e": [0.26, -0.31], "range_of_the_like_atoms'_initial-state_shifts_from_this_one_eV": [-0.05, 0.06], "correction_for_the_hole's_images_already_included_eV": 0.0}}, {"line": "W 4f7/2", "atom": "W9", "which_is": "surface W bonded to 10 W, and to Ti of the species", "atoms_like_it_with_itself": 2, "bond_lengths_ang": {"W": "2.68 to 3.19", "species Ti": [2.63]}, "height_over_the_clean_face's_outermost_heavy_atom_ang": 0.0, "binding_energy_eV": {"r²SCAN": 30.78, "RPBE": 30.83, "PBEsol": 30.85}, "shifts": [{"from": "the substrate's own line", "eV": {"r²SCAN": -0.61, "RPBE": -0.56, "PBEsol": -0.54}, "initial-state_part_in_r²SCAN_eV": -0.52, "final-state_part_in_r²SCAN_eV": -0.09}], "in_r²SCAN": {"bader_charge_without_and_with_the_hole_e": [-0.28, -0.9], "range_of_the_like_atoms'_initial-state_shifts_from_this_one_eV": [0.0, 0.11], "correction_for_the_hole's_images_already_included_eV": 0.0}}], "agreement_of_the_functionals": {"shifts_whose_sign_they_agree_on": 9, "shifts_whose_sign_they_disagree_on": 0, "their_mean_span": "0.14 eV, or 26% of the shifts' mean size"}, "clean_face's_top_atoms'_binding_energies_in_r²SCAN_eV": ["W bonded to 10 W, 0.0 Å deep: 31.16", "W bonded to 14 W, 2.2 Å deep: 31.40"], "structure": {"about": "In Å, with z along the outward normal. The atoms with lines are numbered, and the rest of the species and the slab's nearest atoms follow.", "cell_ang": [[10.951, 0.0, 0.0], [-3.65, 10.325, 0.0], [0.0, 0.0, 23.0]], "atoms": ["Ti1 0.00 0.00 0.00", "N2 2.34 -2.83 -0.32", "C3 -4.05 -5.25 0.56", "N4 -1.66 1.24 0.19", "N5 0.78 -0.06 1.78", "C6 -2.67 0.53 1.00", "W7 1.83 -1.48 -2.02", "W8 -2.70 -4.07 -2.09", "W9 0.99 1.12 -2.16", "C 1.88 0.78 2.19", "C 0.19 -0.77 2.89", "H 1.56 1.54 2.92", "H 2.68 0.19 2.67", "H 2.32 1.30 1.33", "H 0.92 -1.44 3.37", "H -0.66 -1.38 2.56", "H -0.18 -0.08 3.67", "N -4.04 -4.08 -0.33", "C -3.96 -2.92 0.57", "H -3.14 -5.28 1.18", "H -4.93 -5.22 1.22", "H -4.08 -6.20 0.01", "H -4.76 -2.95 1.33", "H -4.11 -1.97 0.02", "H -2.99 -2.89 1.08", "C 3.40 -2.40 0.61", "C 1.31 -3.42 0.55", "H 4.22 -1.89 0.08", "H 3.84 -3.25 1.14", "H 2.99 -1.68 1.33", "H 0.41 -3.76 0.01", "H 1.71 -4.29 1.09", "H 0.95 -2.68 1.27", "C -1.37 2.51 0.86", "H -0.49 2.99 0.42", "H -2.22 3.20 0.76", "H -1.18 2.34 1.93", "H -2.72 -0.51 0.69", "H -2.41 0.58 2.06", "H -3.66 0.98 0.86", "W -1.76 1.14 -1.98", "W 2.85 -4.01 -2.08", "W -5.39 -4.02 -2.08", "W 0.01 -4.05 -2.18", "W -4.51 -6.68 -2.22", "W -3.59 -1.43 -2.20", "W 4.65 -1.44 -2.21", "W 0.06 -0.17 -4.32", "W 1.89 2.41 -4.35", "W -0.87 -1.48 -2.16", "W -3.60 -5.33 -4.32", "W 3.71 1.09 -2.17", "W -1.77 -6.65 -2.17", "W 0.04 3.73 -2.17", "W 0.98 -2.76 -4.31", "W -1.76 -2.76 -4.35", "W 2.79 -0.17 -4.33", "W -2.68 3.72 -2.19", "W -0.85 2.41 -4.33", "W -4.50 -2.76 -4.33", "W -0.86 -5.33 -4.33", "W -0.87 -9.19 -2.17", "W 3.70 -2.76 -4.31"]}, "run_times": ["the ground state of a slab in VASP, in PBEsol and then RPBE and then r²SCAN (101 atoms): 5,428 s on 16 vCPUs (AMD EPYC).", "a core hole of a slab in VASP, in PBEsol and then RPBE and then r²SCAN, 9 runs (101 atoms): 4,225 to 13,644 s each on 16 vCPUs (AMD EPYC, Intel Xeon)."]}